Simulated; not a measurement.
{"formula": "Na3NiCr3S8", "space_group": "R-3m", "property": "band gap", "method": {"name": "HSE06, without phonons or spin–orbit coupling", "program": "dft", "known_error": "In our tests on 44 magnetic insulators of 3d metals, HSE06 missed the measured gap, mostly an edge of absorption, by 0.7 eV on average, and was usually too wide."}, "notes": ["Whether the gap is direct is judged in the zone of the magnetic cell, which is twice as large as the crystal's primitive cell and folds its bands.", "HSE06 can open a false gap in a magnetic chalcogenide, pnictide or intermetallic compound of V, Cr, Fe, Co or Ni that is really a metal, or make a real gap far too wide: in one of our tests three times the measured one.", "The remaining notes are on the crystal's structure and ground state.", "r²SCAN can choose the wrong magnetic order, or give one to a crystal that really has none."], "caution": "The crystal's structure or ground state is in some doubt; see the notes after the results.", "structure": {"cell": {"a": 6.988, "c": 19.709}, "sites": [["Na", "9d", 0.5, 0, 0.5], ["Ni", "3a", 0, 0, 0], ["Cr", "9e", 0.5, 0, 0], ["S", "6c", 0, 0, 0.2659], ["S", "18h", 0.1608, 0.8392, 0.0636]], "relaxed_in": "r²SCAN", "starting_structure": "a calculated one from the Alexandria database"}, "values": {"band_gap_eV": 0.89, "gap_type": "indirect, but nearly direct", "least_direct_gap_eV": 0.92}, "ground_state": {"method": "r²SCAN", "program": "dft", "energy_above_hull_meV_per_atom": 40, "band_gap_eV": 0.41, "magnetic_order": "antiferromagnetic"}, "notes_on_the_results": {"notes": ["The remaining notes are on the crystal's structure and ground state.", "In its magnetic order, a distortion strains the crystal by up to 0.2% and shifts atoms by up to 0.02 Å, which is averaged out in the structure that is given."]}, "run_times": {"this_property": ["HSE06 single point with band energies, 2 runs (30 atoms, 18 k-points, bands at 7 k-points, spin-polarised): 3.0 to 3.5 min each on 32 vCPUs (Intel Xeon).", "PBEsol+U single point, 6 runs (30 atoms, 8 k-points, spin-polarised): 15 to 30 s each on 4 vCPUs (Intel Xeon), summing to 2.4 min.", "PBEsol+U search for the lowest filling of the orbitals (30 atoms, 8 k-points, spin-polarised, light settings): 46 s on 4 vCPUs (Intel Xeon).", "Together these used 3.7 vCPU-hours."]}}